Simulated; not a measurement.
{"property": "core-level binding energies and their shifts (XPS)", "surface": "hydroxylated monoclinic ZrO₂(-111), with 4.5 bridging OH per nm²", "species": "NEt3 (triethylamine), adsorbed whole. Its N is bonded to 1 Zr of the surface.", "structure_from": "r²SCAN+rVV10 in our DFT code relaxed it, after a search with a learned potential. It's the lowest structure found in which the adsorbate stays whole, and its reactions, which may lead lower, weren't searched for. In that functional it lies at -0.97 eV from the clean slab and the free adsorbate.", "series": ["Core levels after adsorption of NEt3 on hydroxylated crystalline oxides, changing the oxide"], "slab": "The slab was cut from the bulk crystal, with 3 trilayers, of which the lowest is held. Water was split on it, at places that were sought with the learned potential PET-MAD and ranked in r²SCAN+rVV10. Its back has the same ending, which is held too. Here its cell has 27 H, 78 O, 36 Zr, 6 C and N in all, on 1.33 nm², which makes 0.75 of the added species per nm². Every OH bridges two Zr, whereas half of those on the like face of HfO₂ are terminal, so the two differ in their sites as well as their cation.", "definition": "A binding energy is the energy that takes one electron out of that atom's core shell, with the other electrons relaxed and the nuclei held, as in the main line of an X-ray photoelectron spectrum (XPS). It counts from the clean face's vacuum level, with the substrate's own lines held where they are on the clean face, as spectra are aligned in practice. A measured spectrum counts from the sample's Fermi level, and so lies several eV lower, so it's the distances between the lines here, the substrate's included, that compare with one. A shift is this line less the other, so that a positive one is a higher binding energy. Its initial-state part is the change in the depth of the shell's Kohn–Sham level without a hole, and its final-state part is the rest, which is negative where the hole is better screened. Satellites, multiplets and vibrations are left out.", "method": "Plane-wave PAW DFT in VASP 6.6.1, in r²SCAN, HSE06 and PBEsol, all on that one structure, with a cutoff of 450 eV, real-space projectors, Gaussian smearing of 0.05 eV, the Γ point, and the Coulomb kernel cut off across the vacuum. The PAW files are H, O, Zr_sv, C and N_GW. Each energy is the difference of two self-consistent total energies, with and without the hole (ΔSCF). The hole is spherical and has no spin, and the rest of the core is frozen. The runs have no spin. The electron leaves the slab. Our own classical correction turns the thin slab, with a hole in every cell, into a thick solid with one hole. It treats the hole as a charge in a layered dielectric (after Komsa and Pasquarello, Phys. Rev. Lett. 110, 095505, 2013), whose permittivity is the slab's own answer to a field in r²SCAN. With a hole the bands' fillings are held, with few or no empty bands, so VASP's warnings of too few bands and of their order are expected. The energy is minimised until a step gains under 3 meV, or for at most 16 steps (twice, if those still gain over 30), in PBEsol from the ground state's orbitals, and then in each other functional from the last one's. That aims at the state which grows out of the ground state, though where the hole pulls an empty level down, electrons can drift into it. Charges are Bader's, from critic2, and count the hole's own. They're only a rough guide to a shift, since a hole makes its atom's basin swell, and the border between two atoms of one element moves easily. So a species' gain of Bader electrons overstates what the hole draws from the slab, most of all where its atom is bonded to the surface. A bond here is a distance within about 0.4 Å of the sum of two covalent radii.", "scale": "The calculation gives only differences, so each functional is made to match one measured line of each element, which no shift depends on: N 1s at 405.52 eV in NH3 gas (as given by Jana and Herbert, 2023); C 1s at 290.84 eV in CH4 gas (as given by Wang and Chong, 2025); Zr 3d5/2 at 178.8 eV from the Fermi level in zirconium (as given by the X-Ray Data Booklet), with HSE06 made to match r²SCAN on ZrCl4 gas instead; O 1s at 539.9 eV in H2O gas (as given by Ozaki et al., 2016). ", "known_errors": "Our lab check was on OH, water and small molecules on oxides, half of them on TiO₂. r²SCAN missed 14 measured shifts between two lines of one element in one sample by 0.30 eV on average, or 11% of their mean size (HSE06 by 0.31 eV and PBEsol by 0.29 eV), and by 1.1 at most, and had the right sign in 14 of the 14 of 0.2 eV or more. It missed 4 distances between lines of unlike elements by 0.34 eV on average, or 0.16% (HSE06 by 0.26 eV and PBEsol by 0.53 eV), and by 0.5 at most. That met our own marks. It had no case like this one, with such a species on this sort of substrate, so these values' errors may be larger. A transition metal's own line in a compound is less sure: r²SCAN missed 6 measured shifts of Ti, Cr, Fe and Co between gases by 0.45 eV on average, or 18% (HSE06 by 0.30 eV). The scale of Zr is set in a metallic crystal, and carries over to other materials less well. On such scales r²SCAN's binding energies of gases were off from measurements by -0.1 to +0.1 eV for Sn, -1.2 to -0.3 eV for Ti, -1.1 to -0.3 eV for Cr, +0.3 to +0.4 eV for Fe and +0.2 to +0.9 eV for Co (at most 0.3%), and no other element was tested. A distance between such a line and another element's has that error too, and shifts between like compounds should be surer. On the molecules by which we chose the PAW files, r²SCAN's shifts differed on average from those of all-electron PySCF, whose whole core relaxes, by 0.04 eV for N (1%; 8 molecules; 0.02 eV in the final-state part alone), 0.05 eV for C (1%; 10 molecules; 0.03 eV in the final-state part alone), 0.05 eV for Zr (2%; 4 molecules; 0.05 eV in the final-state part alone) and 0.03 eV for O (2%; 8 molecules; 0.05 eV in the final-state part alone). In tests on a few insulators and semiconductors, a line moved by 0.03 eV on average and 0.16 at most with the holes twice as far apart, at the same coverage (21 holes, in PBEsol); by 0.03 eV on average and 0.10 at most with a thicker slab (9 holes, in PBEsol); by 0.01 eV on average and 0.08 at most with a finer k-mesh (15 holes, in PBEsol); by 0.03 eV on average and 0.13 at most with a cutoff of 600 eV and exact projectors (9 holes, in r²SCAN). Between our thin slabs of one compound, the distance of the substrate's own lines from each other varies by up to about 0.4 eV (0.7 in SrTiO₃). No shift of a surface species from a free molecule was checked against measurements, and such a one also has the error of the face's vacuum level. The lines are for this coverage, and include the field of the species in the other cells. In three PBEsol tests outside metals, a quarter of the coverage moved a line by 0.14 to 0.37 eV, or 14 to 27% of the species' change to the vacuum level. A line also depends on its structure: bonds 0.02 Å shorter moved one molecule's Hf 4f by 0.22 eV.", "substrate": {"about": "Its own lines are of a hole on one atom near the clean slab's middle, which is only 5 Å under its outermost atoms, moved by their initial-state shifts to the mean of that element's atoms there.", "binding_energy_eV": {"Zr 3d5/2": {"r²SCAN": 186.1, "HSE06": 186.12, "PBEsol": 185.78}, "O 1s": {"r²SCAN": 534.66, "HSE06": 534.63, "PBEsol": 534.83}}, "standard_deviation_of_those_atoms'_levels_in_r²SCAN_eV": {"Zr": 0.05, "O": 0.22}, "electronic_permittivity_in_the_slab's_middle_in_r²SCAN": 4.9, "change_of_the_vacuum_level_from_the_clean_face's_in_r²SCAN_eV": -0.47}, "lines": [{"line": "N 1s", "atom": "N1", "which_is": "N in NEt3, bonded to 3 C, and to Zr of the surface", "atoms_like_it_with_itself": 1, "bond_lengths_ang": {"C": [1.47, 1.48, 1.48], "surface Zr": [2.81]}, "height_over_the_clean_face's_outermost_heavy_atom_ang": 1.3, "binding_energy_eV": {"r²SCAN": 404.0, "HSE06": 404.08, "PBEsol": 404.12}, "shifts": [{"from": "free NEt3's N bonded to 3 C", "eV": {"r²SCAN": -0.17, "HSE06": -0.15, "PBEsol": -0.22}, "initial-state_part_in_r²SCAN_eV": 1.16, "final-state_part_in_r²SCAN_eV": -1.33}], "in_r²SCAN": {"bader_charge_without_and_with_the_hole_e": [-1.14, -1.13], "species'_gain_of_bader_electrons_with_the_hole": 0.13, "correction_for_the_hole's_images_already_included_eV": 2.73}}, {"line": "C 1s", "atom": "C2", "which_is": "C in NEt3, bonded to 2 H, N and C", "atoms_like_it_with_itself": 3, "bond_lengths_ang": {"H": [1.09, 1.1], "N": [1.47], "C": [1.51]}, "height_over_the_clean_face's_outermost_heavy_atom_ang": 1.8, "binding_energy_eV": {"r²SCAN": 290.38, "HSE06": 290.42, "PBEsol": 290.37}, "shifts": [{"from": "free NEt3's C bonded to 2 H, N and C", "eV": {"r²SCAN": -0.66, "HSE06": -0.66, "PBEsol": -0.73}, "initial-state_part_in_r²SCAN_eV": 0.49, "final-state_part_in_r²SCAN_eV": -1.15}], "in_r²SCAN": {"bader_charge_without_and_with_the_hole_e": [0.34, -0.78], "species'_gain_of_bader_electrons_with_the_hole": 0.11, "range_of_the_like_atoms'_initial-state_shifts_from_this_one_eV": [-0.15, 0.07], "correction_for_the_hole's_images_already_included_eV": 2.75}}, {"line": "C 1s", "atom": "C3", "which_is": "C in NEt3, bonded to 3 H and C", "atoms_like_it_with_itself": 3, "bond_lengths_ang": {"H": [1.09, 1.09, 1.09], "C": [1.53]}, "height_over_the_clean_face's_outermost_heavy_atom_ang": 3.3, "binding_energy_eV": {"r²SCAN": 290.01, "HSE06": 290.03, "PBEsol": 289.99}, "shifts": [{"from": "free NEt3's C bonded to 3 H and C", "eV": {"r²SCAN": -0.36, "HSE06": -0.34, "PBEsol": -0.41}, "initial-state_part_in_r²SCAN_eV": 0.62, "final-state_part_in_r²SCAN_eV": -0.98}], "in_r²SCAN": {"bader_charge_without_and_with_the_hole_e": [-0.01, -1.09], "species'_gain_of_bader_electrons_with_the_hole": 0.09, "range_of_the_like_atoms'_initial-state_shifts_from_this_one_eV": [-0.12, 0.22], "correction_for_the_hole's_images_already_included_eV": 2.97}}, {"line": "Zr 3d5/2", "atom": "Zr4", "which_is": "surface Zr bonded to 6 O, and to N of the species", "atoms_like_it_with_itself": 1, "bond_lengths_ang": {"O": [2.05, 2.05, 2.09, 2.11, 2.22, 2.35], "species N": [2.81]}, "height_over_the_clean_face's_outermost_heavy_atom_ang": -1.5, "binding_energy_eV": {"r²SCAN": 185.94, "HSE06": 185.97, "PBEsol": 185.63}, "shifts": [{"from": "the substrate's own line", "eV": {"r²SCAN": -0.16, "HSE06": -0.15, "PBEsol": -0.15}, "initial-state_part_in_r²SCAN_eV": -0.19, "final-state_part_in_r²SCAN_eV": 0.03}], "in_r²SCAN": {"bader_charge_without_and_with_the_hole_e": [2.64, 2.67], "correction_for_the_hole's_images_already_included_eV": 2.32}}], "agreement_of_the_functionals": {"shifts_whose_sign_they_agree_on": 4, "shifts_whose_sign_they_disagree_on": 0, "their_mean_span": "0.05 eV, or 15% of the shifts' mean size"}, "clean_face's_top_atoms'_binding_energies_in_r²SCAN_eV": ["Zr bonded to 7 O, 1.2 Å deep: 186.55", "Zr bonded to 6 O, 1.7 Å deep: 185.88", "Zr bonded to 7 O, 2.0 Å deep: 186.24"], "structure": {"about": "In Å, with z along the outward normal. The atoms with lines are numbered, and the rest of the species and the slab's nearest atoms follow.", "cell_ang": [[11.97, 0.0, 0.0], [-4.981, 11.115, 0.0], [0.0, 0.0, 24.0]], "atoms": ["N1 0.00 0.00 0.00", "C2 -0.82 1.09 0.55", "C3 -0.33 -1.59 2.00", "Zr4 -0.10 -0.03 -2.80", "C -2.29 0.95 0.25", "C -0.40 -1.33 0.50", "C 1.44 0.28 0.23", "C 1.87 0.86 1.58", "H -2.75 0.11 0.78", "H -2.42 0.79 -0.83", "H -2.82 1.86 0.52", "H -0.46 2.02 0.10", "H -0.68 1.18 1.64", "H 0.24 -2.05 -0.02", "H -1.41 -1.51 0.14", "H 0.69 -1.63 2.37", "H -0.79 -2.56 2.20", "H -0.88 -0.84 2.58", "H 1.72 1.01 -0.53", "H 1.97 -0.64 0.03", "H 2.96 0.90 1.58", "H 1.56 0.27 2.43", "H 1.51 1.88 1.71", "H -3.86 -0.20 -1.00", "H 3.67 0.64 -0.91", "O -0.14 -0.40 -4.82", "O -0.51 1.97 -2.52", "O -1.39 -1.58 -2.25", "O 1.90 0.60 -3.00", "O 1.17 -1.81 -2.43", "O 2.02 3.02 -1.56", "O -2.25 0.47 -3.58", "H -2.91 -3.13 -0.92", "O -1.70 3.61 -1.30", "O 4.07 -0.15 -1.29", "H 1.87 -3.76 -1.10", "O -4.35 -0.78 -1.57", "Zr -2.58 2.51 -2.99", "H 2.53 3.70 -1.09", "O -4.51 1.91 -2.45", "O -2.42 -3.87 -1.28", "Zr -0.40 -3.47 -2.55", "H -2.14 4.38 -0.93", "O 1.35 -4.44 -1.55", "Zr 3.08 -1.20 -3.01", "Zr 3.14 2.20 -3.31", "Zr 0.27 3.98 -2.55"]}, "run_times": ["the ground state of a slab in VASP, in PBEsol and then r²SCAN and then HSE06, with its answer to a field (148 atoms): 2,398 s on 16 vCPUs (Intel Xeon).", "a core hole of a slab in VASP, in PBEsol and then r²SCAN and then HSE06, 4 runs (148 atoms): 1,797 to 2,268 s each on 16 vCPUs (AMD EPYC, Intel Xeon)."]}